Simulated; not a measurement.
{"formula": "ZrPdSi", "space_group": "Pnma", "property": "barrier to an atom's migration", "of": {"atom": "Pd", "mechanism": "interstitial", "path": "the easiest"}, "method": {"name": "r²SCAN in a supercell, on paths from nudged elastic bands in the learned potential PET-MAD", "program": "The DFT code, with UPET 0.3.1 and ASE 3.30 for the paths", "known_error": ""}, "notes": ["The barrier is the least energy, above the lowest form of one isolated interstitial, at which the hops that were found join into an endless path. The energy to make the interstitial, its binding to other defects, and zero-point motion are left out.", "The supercell has 48 atoms and repeats every 10.1 Å, with the crystal's lattice held. The interstitial is neutral, since the crystal is a metal.", "The potential's own figures and the hops' lengths come from structures that the learned potential PET-MAD relaxed and DFT didn't. The potential was trained on r²SCAN.", "Within one search, any second potential only recalculates the energies, with no atom moved, and its figures aren't given here.", "The search follows a limited number of forms and hops, and can miss a lower path.", "Fixed settings of the search for hops, unless a run says otherwise: BFGS relaxes the defect's forms to 0.015 eV/Å or for 150 steps, whichever comes first. Each hop is first relaxed halfway along, in up to 5 of the roomiest ways past the atoms in between. Only hops that may bear on a barrier, and a few more, get a band, by one of those ways. Another way gets one only if its middle lies below that band's top, so a lower way can be missed. A band starts with 5 to 9 images between its ends, and has springs of 1 eV/Å² and the improved tangent. FIRE moves it to 0.3 eV/Å or for 25 steps, and then, with its top image climbing and looser limits for the others, to 0.04 eV/Å or for 80 steps. A band that passes a resting place is split there. A top image that hasn't settled is then moved on its own, by BFGS. A hop is given up if its ends relax to other places, if over 0.12 eV/Å is left on its top image, or if an atom jumps over 2.2 Å between images. In a larger cell BFGS relaxes each form and saddle to 0.01 eV/Å or for 110 steps, with a saddle kept from moving along its unstable mode, or along its band if none is found. It counts as lost there if its fastest atom's distance to one of its 4 nearest neighbours changes by over 0.3 Å. Any band still running 120 minutes into the search is stopped, and so is any relaxation at 180 minutes.", "Fixed settings of the denser bands in PET-MAD: up to 12 hops that still have no saddle, and may decide the easiest path or the barrier that was asked for, get such bands from two starts, and keep the lower. Those have 7 to 35 images between their ends, whatever number the run has set, and springs of 5 eV/Å². FIRE moves them whole for up to 250 steps, and only then do their top images climb, by BFGS. They are given up 220 minutes into the search, and in this potential the search's other two limits on time are 180 minutes longer than usual.", "Fixed settings of DFT's correction of a hop: it takes up to 10 quasi-Newton steps, which start from the potential's force constants and move no atom over 0.2 Å. They end once the next is predicted to change the energy by under 0.02 eV, or 0.06 after the last that is allowed, and that change is added. A saddle whose first forces reach 0.15 eV/Å (rms) is also tested by a step off it, if any step is left."], "caution": "Some of these results are doubtful; see the notes after them.", "values": {"barrier_eV": 0.98, "path_crosses_the_crystal": "along b", "hops_calculated_in_DFT": [{"between": "form B and form B", "atoms_move_by_Å": [2.14, 2.13], "saddle_above_the_lowest_form_eV": 0.98}, {"between": "form A and form A", "length_Å": 3.38, "saddle_above_the_lowest_form_eV": 1.14}, {"between": "form A and form A", "atoms_move_by_Å": [2.75, 1.77], "saddle_above_the_lowest_form_eV": 1.4}, {"between": "form A and form A", "length_Å": 3.63, "direction": "in the ac plane", "saddle_above_the_lowest_form_eV": 1.59}], "energy_above_the_lowest_form_eV": {"form A": 0.0, "form B": 0.69}, "neighbours_of_the_atom_that_moves_farthest": {"at_the_limiting_saddle": "3 Si at 2.26 to 2.64 Å and 2 Pd at 2.35 to 2.58 Å", "nearest_other_atom_there": "Zr at 2.56 Å", "nearest_Si_there_had_they_not_moved": "1.99 to 2.65 Å", "nearest_Si_when_it_is_on_its_lattice_site": "4 at 2.48 to 2.57 Å"}, "by_the_learned_potential_alone": {"barrier_without_size_correction_eV": null, "energies_along_the_limiting_hop_without_size_correction_eV": [0.71, 0.78, 0.92, 0.98, 0.94, 0.98, 0.92, 0.79, 0.71], "limiting_hop_bows_by_Å": 0.2}}, "structure": {"cell": {"a": 6.637, "b": 3.898, "c": 7.614}, "sites": [["Zr", "4c", 0.026, 0.25, 0.1807], ["Pd", "4c", 0.1427, 0.25, 0.5616], ["Si", "4c", 0.2612, 0.25, 0.8774]], "relaxed_in": "r²SCAN", "starting_structure": "a calculated one from the Materials Project"}, "ground_state": {"method": "r²SCAN", "program": "dft", "energy_above_hull_meV_per_atom": 0, "magnetic_order": "none"}, "notes_on_the_results": {"notes": ["As the potential relaxes it in this supercell, without DFT, the interstitial can rest in several forms. Form A is at (0.11, 0.75, 0.15), with 2 Si at 2.29 to 2.51 Å, 2 Pd at 2.39 to 2.73 Å and 3 Zr at 2.44 to 2.78 Å. Form B, which is 0.71 eV higher, is at (0.25, 0.25, 0.12), with 1 Si at 2.25 Å, 2 Zr at 2.29 to 2.59 Å and 2 Pd at 2.47 Å.", "The search found no way from form A onto the endless path that is as low as the path itself, whose forms lie about 0.7 eV or more above that one. That difference is part of the barrier, which therefore suits interstitials that have had time to settle among their forms. One that is already on the path moves more easily.", "The barrier isn't corrected for the strain between the defect and its periodic copies, which is often worth 0.1 eV. The potential's correction, from a cell of 288 atoms (17.2 Å), wasn't applied, since the potential misses r²SCAN's energy for a form or saddle here by over 0.2 eV. With the larger cell's energies, the potential's own barrier would go from 0.98 to 0.72 eV. No elastic band was run there, and its forms and saddles were only relaxed again, so one of them may have turned into another.", "In the potential, and before any correction for the cell's size, the limiting hop has a resting place on the way, 0.04 eV below the saddle.", "On the potential's interstitial and saddle, r²SCAN found forces of 0.14 eV/Å (rms). Relaxing them in r²SCAN moved atoms by up to 0.20 Å. That took 1 step for the interstitial and 1 step for the saddle.", "Of 30 candidate hops, the potential has a finished band for 21. The search dropped 1 of the 30 beforehand, for lying over about 5 eV halfway or for sliding to another resting place. With no correction for the cell's size, it has the limiting hop's top at 0.98 eV. The lowest hops that this calculation left to the potential are one from form A to form B, in which 2 atoms move together, by 2.98 and 1.77 Å, with its top at 1.27 eV; one from form A to form B, of 2.16 Å, at 1.27 eV by a path that bows 2.3 Å; one from form A to form B, of 3.54 Å, at 1.28 eV. Those with no finished band include one from form A to form B, in which 2 atoms move, by 3.67 and 2.13 Å, whose roughly relaxed middle lies at 1.00 eV.", "No barrier is given for all three directions, since DFT didn't settle the saddle in 10 steps from the learned potential's structure.", "The potential's own barrier has no value, since the top of a hop that may decide the barrier changes from 1.02 to 0.72 eV between supercells of 48 and 288 atoms. Taken as they stand, its energies give 0.98 eV in this supercell."]}, "run_times": {"this_property": ["The learned potential PET-MAD, relaxations and nudged elastic bands for an interstitial's hops, then single points of the smaller cell in PET-OMat (49 atoms, at least 21 paths, minima and saddles relaxed again with 289 atoms): 3.8 h on 16 vCPUs (AMD EPYC).", "The learned potential PET-MAD, finite-difference Hessian to precondition DFT's steps, 6 runs (49 atoms): 38 to 51 s each on 4 vCPUs (AMD EPYC), summing to 4.4 min.", "r²SCAN single point, 13 runs (49 atoms, 4×4×4 k-mesh): 39 s to 2.5 min each on 16 vCPUs, summing to 14 min.", "Together these used 64 vCPU-hours."]}}